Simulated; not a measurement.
{"formula": "C16H15BrN2O2", "space_group": "Cc", "property": "spin–orbit splittings at the band edges", "method": {"name": "r²SCAN with spin–orbit coupling", "program": "dft", "known_error": "In our tests on 11 semiconductors with no atom heavier than tellurium, r²SCAN's split-off energies were typically 5% under the measured ones (in Carrier and Wei, arXiv:cond-mat/0403409), while its gaps are usually too narrow, and its spin splittings have had only one test against measurement (Sakano et al., arXiv:1205.3005)."}, "notes": ["The bands, and so the gap, were made self-consistent with spin–orbit coupling, with no atom moved.", "Coordinates of k are in the reciprocal axes of the conventional cell."], "caution": "The crystal's structure or ground state is in some doubt; see the notes after the results.", "structure": {"cell": {"a": 4.302, "b": 24.307, "c": 12.995, "beta": 97.42}, "sites": [["C", "4a", 0, 0.0015, 0], ["C", "4a", -0.0328, 0.349, 0.6636], ["C", "4a", -0.001, 0.0961, 0.9252], ["C", "4a", 0.1477, 0.462, 0.6528], ["C", "4a", 0.1436, 0.3688, 0.5833], ["C", "4a", 0.1918, 0.1306, 0.3126], ["C", "4a", 0.2406, 0.4836, 0.1505], ["C", "4a", 0.2317, 0.4244, 0.5784], ["C", "4a", 0.2291, 0.3319, 0.5104], ["C", "4a", 0.225, 0.1757, 0.4888], ["C", "4a", 0.4174, 0.4656, 0.0744], ["C", "4a", 0.4104, 0.4429, 0.5001], ["C", "4a", 0.3987, 0.3491, 0.4333], ["C", "4a", 0.4034, 0.1467, 0.4109], ["C", "4a", 0.4345, 0.1916, 0.5876], ["C", "4a", 0.4632, 0.0565, 0.2336], ["H", "4a", 0.0208, 0.3901, 0.9456], ["H", "4a", 0.039, 0.3449, 0.1276], ["H", "4a", 0.0854, 0.3257, 0.8895], ["H", "4a", 0.0317, 0.0977, 0.328], ["H", "4a", 0.139, 0.0139, 0.4422], ["H", "4a", 0.127, 0.2817, 0.0715], ["H", "4a", 0.0325, 0.1497, 0.5075], ["H", "4a", 0.0589, 0.1662, 0.2806], ["H", "4a", 0.1118, 0.2122, 0.4514], ["H", "4a", 0.1771, 0.4556, 0.2093], ["H", "4a", 0.1592, 0.2894, 0.5154], ["H", "4a", 0.2469, 0.0423, 0.8405], ["H", "4a", 0.2338, 0.1108, 0.8033], ["H", "4a", 0.3046, 0.2137, 0.6414], ["H", "4a", 0.4941, 0.4231, 0.0742], ["O", "4a", 0.3902, 0.0256, 0.3019], ["O", "4a", 0.3989, 0.1994, 0.1747], ["N", "4a", 0.1702, 0.0811, 0.8506], ["N", "4a", 0.3733, 0.1111, 0.2319], ["Br", "4a", -0.0052, 0.2035, 0.8341]], "relaxed_in": "r²SCAN+rVV10", "starting_structure": "a measured one from the Crystallography Open Database"}, "values": {"r²SCAN_gap_without_the_coupling_eV": 1.58, "r²SCAN_gap_with_the_coupling_eV": 1.58, "valence_top_at": "near k = (0.5, 0.17, 0)", "conduction_bottom_at": "near k = (0.5, 0.17, 0)", "valence_spin_splitting_meV": 0, "valence_spin_splitting_coefficient_α_eV_Å": "under 0.05", "conduction_spin_splitting_meV": 0, "conduction_spin_splitting_coefficient_α_eV_Å": "under 0.05"}, "ground_state": {"method": "r²SCAN+rVV10", "program": "dft", "energy_above_hull_meV_per_atom": 175, "magnetic_order": "none"}, "notes_on_the_results": {"notes": ["Without the coupling, neither edge is a threefold level that lies clear of the other bands, so no split-off energy is given.", "Spins at the valence edge: the band's two branches lie within 1 meV of each other. Near the zone-boundary point k = (0.5, 0.5, 0) they have no splitting that is linear in k, or one with a coefficient under 0.05 eV Å.", "Spins at the conduction edge: the band's two branches lie within 1 meV of each other. Near the zone-boundary point k = (0.5, 0.5, 0) they have no splitting that is linear in k, or one with a coefficient under 0.05 eV Å.", "The remaining notes are on the crystal's structure and ground state.", "Its volume ends 7% smaller than in the measured structure from which it began. The calculation leaves out thermal and zero-point expansion.", "In our tests on crystals of molecules, so narrow a gap in r²SCAN+rVV10 was typically 25 to 40% narrower than HSE06's, which may itself be too narrow."]}, "run_times": {"this_property": ["r²SCAN single point, 2 runs (72 atoms): 34 s (20 k-points) and 34 s (81 k-points) on 16 vCPUs.", "r²SCAN single point with band energies, 3 runs (72 atoms, 20 k-points): from 21 s (bands at 43 k-points) to 34 s (bands at 68 k-points) on 16 vCPUs (AMD EPYC), summing to 88 s.", "r²SCAN+SOC single point with band energies (72 atoms, 20 k-points, with a search for the band edges over many further k-points): 2.5 min on 16 vCPUs (AMD EPYC).", "Together these used 82 vCPU-minutes."]}}